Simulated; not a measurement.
{"formula": "LaVOSe2", "space_group": "C2/m", "property": "magnetocrystalline anisotropy and orbital moments", "method": {"name": "r²SCAN with spin–orbit coupling, in the projected form, by second variation, summed by tetrahedra, without the spins' canting", "program": "dft", "known_error": "On 20 ferromagnetic metals in our tests, given their measured structures and orders, it had the measured easy direction for 16 and the anisotropy constant within a factor of two for 10, but another order can reverse its sign. r²SCAN has no unique form for spins that can tilt. On 60 random magnets with small cells, in the DFT code but with smearing, older PAW data and coarser k-meshes, the spin–orbit part in its multicollinear form, which we trust less, differed from the projected form's by a median of 21%, and had the other sign for 6."}, "notes": ["These values belong to the calculated collinear order, which may well not be the real one, and another order would have others.", "The anisotropy is for 0 K, and includes the dipolar energy. We haven't tested the orbital moments against measurements.", "The remaining notes are on the crystal's structure and ground state.", "One compound that might be among its lowest competing phases, La₁₃V₇O₁₅Se₁₆ (space group Cmc2_1, with 102 atoms in its primitive cell), went uncalculated, so the energy above the hull may be too low.", "r²SCAN can give a metal moments that are too large, or that the real one lacks, and can choose the wrong order."], "caution": "The crystal's structure or ground state is in some doubt; see the notes after the results.", "values": {"anisotropy_constant_MJ_per_m3": 0.038, "anisotropy_energy_meV_per_magnetic_atom": 0.023, "easy_axis": "[1 0 −0.90]", "hard_axis": "[0.47 0 1]", "direction_is_clear_of_the_k_point_error": true, "orbital_moments_μB": {"spins along [1 0 −0.90]": {"V1": -0.039, "V2": -0.024, "Se2": 0.003}, "spins along b": {"V1": -0.034, "V2": -0.019, "Se2": 0.004}}}, "structure": {"cell": {"a": 11.75, "b": 3.888, "c": 8.493, "beta": 90.05}, "sites": [["La", "4i", 0.2307, 0, 0.6966], ["V", "2a", 0, 0, 0], ["V", "2d", 0, 0.5, 0.5], ["O", "4i", 0.3366, 0, 0.443], ["Se", "4i", 0.0451, 0, 0.3006], ["Se", "4i", 0.3594, 0, 0.0354]], "relaxed_in": "r²SCAN", "starting_structure": "a measured one from the Crystallography Open Database"}, "ground_state": {"method": "r²SCAN", "program": "dft", "energy_above_hull_meV_per_atom": 4, "magnetic_order": "antiferromagnetic"}, "notes_on_the_results": {"notes": ["In the calculated order, spins are parallel out to 4.67 Å, and opposed in all of the V1–V1 pairs at 6.19 Å and in all of the V2–V2 pairs at 6.19 Å. An element's sites are numbered as they come in the structure. The real crystal's pattern can be another.", "Spin–orbit coupling is added to the collinear state by second variation. In r²SCAN the spin moments within atomic spheres are V1 ±1.86, V2 ±1.50, Se2 ±0.04 μB.", "The easiest direction is [1 0 −0.90]. Spins along b cost 0.0231 meV per magnetic atom more, and along [0.47 0 1], the hardest, 0.1168. The barrier between the first two is K = 0.0381 MJ/m³, to within about 0.0036 from the k-points and how they are summed.", "In meV per magnetic atom, the energy along b less that along [1 0 −0.90] is made of +0.0351 from spin–orbit coupling in second variation with smearing, +0.0044 from removing the smearing and −0.0164 from the dipolar fields between the atoms (without a sample's shape). Half the change in each element's spin–orbit energy is La +0.0076, V +0.0714, O +0.0027, Se −0.0492. That splits what two elements cause together equally between them, and would add up to the first part if second order were exact.", "Orbital moments are means over a site's atoms, projected on orthogonalised (Löwdin) atomic orbitals, in second variation, and positive where parallel to the atom's spin.", "The dipolar part is summed over the spin density of the run without spin–orbit coupling. It leaves out each atom's field on itself, taking an atom to be all the points that lie nearest to it. With touching spheres as the atoms, it would be −0.0159 meV per magnetic atom, in place of −0.0164.", "In its projected form, r²SCAN sees the spin density only along the direction that is being tested, so a tilt of the spins away from that direction has no exchange field. Symmetry lets the spins cant when they lie along some of these directions. The projected form leaves out the energy of that canting, which can exceed the whole anisotropy, and reverse its sign.", "By the DFT code's own check, the state without spin–orbit coupling may be unstable. No lower one was sought, and it could have another anisotropy.", "The finest k-mesh has 960 points. The directions' energies are summed on it by tetrahedra, which have no smearing but converge more slowly with the k-mesh. The density, the spin and orbital moments and the elements' shares have a Gaussian smearing of 0.1 eV. The PAW data and the cutoff, of 594 eV, are the defaults of the DFT code.", "The remaining notes are on the crystal's structure and ground state.", "The ground state's bands, in r²SCAN, touch or overlap only slightly, and that functional can close a real gap."]}, "run_times": {"this_property": ["r²SCAN single point (20 atoms, 120 k-points, spin-polarised): 48 s on 8 vCPUs (Intel Xeon).", "NumPy and SciPy, dipolar sum over the spin density: 9 s on 8 vCPUs (Intel Xeon).", "r²SCAN single point with force-theorem magnetic anisotropy, continued from the converged state (20 atoms, 120 k-points, 960-point k-mesh for the non-self-consistent bands, spin-polarised): 12 min on 8 vCPUs (Intel Xeon).", "Together these used 1.7 vCPU-hours."]}}